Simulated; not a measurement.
{"step": "Zr(CH3)2Cp2* → Zr(CH3)2(Cp)* + (Cp)*", "abbreviations": {"Cp": "cyclopentadienyl, C5H5"}, "face": "ZrSi₂(021)", "about": "Part of a network of reactions for the thermal atomic layer deposition of ZrSi2 on itself. The slab was cut from the crystal at rev-vdW-DF2's lattice (a = 3.698, b = 14.789, c = 3.674 Å), and is 8.9 Å thick, with its lowest 56% of atoms held and Si outermost. In rev-vdW-DF2 it had the lowest surface energy, by only 2.8%, of 36 endings of 9 low-index faces that aren't polar, each in its smallest cell, at chemical potentials midway between those of the film's equilibria with its two neighbouring solids. In rev-vdW-DF2's tests of this slab with Cl, CO and an adatom, a finer k-mesh than the energies' moved an energy of adsorption by up to 0.02 eV (1.3%), a wider cell (where the site was the same) by 0.03 eV (2.3%), and more held layers by 0.10 eV (7.1%), where the percentages are of those energies' mean size. By rev-vdW-DF2's static energies this ending would take up more Si even at the film's Si-poor limit, so a lone fragment here binds to a face that would probably be partly covered.", "method": "Plane-wave PAW DFT in our DFT code. rev-vdW-DF2 made the structures and vibrations, from starts that learned potentials proposed, and r²SCAN+rVV10, optB88-vdW and RPBE are single points on those structures. optB88-vdW is close kin to rev-vdW-DF2, so their agreement shows little, and RPBE has no dispersion, so it binds large fragments too weakly. A star marks what is adsorbed. Each fragment is alone in its cell on a clean face, where a film that grows is crowded and rough. Energies are electronic, with no zero-point energy unless they say so. The slab is Zr30Si60, with its lowest 50 atoms held, in a cell of 1.53 nm² by 30 Å, with a dipole correction. Its k-mesh is 2×2 shifted for structures and 2×2 shifted for energies, which are extrapolated from a Gaussian smearing of 0.2 eV. Each energy had a search for lower electronic states. rev-vdW-DF2's also tested for a magnet, and the other methods have spin only where it found one. Wavenumbers are with the slab held still, so by the reduced mass the stretch of a bond to one of its atoms is too low, by up to about half where that atom is much the lighter. Reactants and products are each at their lowest found, and apart, from runs that aren't among those timed here. For a metal complex that any cycle doses, a whole silane, H2, O2, O3 and N2O, that is only among the forms in which it lands from the gas. Free molecules and solids were relaxed in rev-vdW-DF2 too, in cells and meshes of their own, and each method has one cutoff for them and the slab. Atoms count as bonded within 1.22 times the sum of their covalent radii plus 0.1 Å, and hollows of different stacking aren't told apart.", "search": "The learned potential PET-MAD began 64 scans, and refined the lowest. Another learned potential climbed from 32 copies of the lowest tops. DFT tried 4 of the lowest paths, and a lower one may exist. Moves between sites and conformers are taken to be faster than the step. One calculator jumped between all these structures, which is the likely cause of any warning on its trajectory's energy.", "known_errors": ["Against 15 barriers of small molecules on Ru, Rh, Ir and NiAl, derived from measurements (three are those of functionals that match molecular beams, one of them RPBE), the mean absolute error was 0.41 eV (46% of the mean size) in rev-vdW-DF2, 0.50 (55%) in r²SCAN+rVV10, 0.35 (39%) in optB88-vdW and 0.16 (18%) in RPBE. On average rev-vdW-DF2 put the 7 from the gas 0.56 eV (77%) too low, the 5 splittings on the surface 0.29 eV (31%) too low and the 3 recombinations 0.28 eV (22%) too high. In rev-vdW-DF2, 29 differences between them of over 0.2 eV (0.87 on average) were 58% off, and 86% had the right sign. So rev-vdW-DF2 missed our pass mark (0.2 eV and 25%, with differences under 50% off and 85% right in sign). RPBE met it. Trends between faces are barely tested. No measured case had a halogen, a precursor or a large ligand, or was on Mo or a silicide.", "In all 26 whole reactions that were checked against tabulated enthalpies (of metal halides, carbonyls and RuO₄), all four methods put the way from the gaseous precursor to the film too far uphill, by a mean 1.6 to 1.9 eV a molecule (47% to 57% of the mean size). Their spread doesn't show this error, and how it's shared among the steps is unknown.", "A random 162 steps were searched again on PET-MAD alone, about three times as hard and from another seed. In rev-vdW-DF2 its top was over 0.1 eV lower (about 14% of a typical barrier) in 24, and that much higher in 11. Only 10 of the lower ones were converged saddles that lead to the products, and those were at most 0.5 eV lower.", "As a test of the program alone, VASP made r²SCAN+rVV10 single points on the same structures for 1099 steps of smaller fragments without spin. Its barriers differed from our DFT code's by a mean 0.004 eV (0.6% of their mean size), and by at most 0.03."], "outcome": "On the lowest proposed path DFT couldn't converge this step's saddle, so the barrier is only an estimate, which may be too high or too low. The top is no stationary point: DFT relaxed it with its reacting coordinates held where PET-MAD's path was highest, and with springs on any other bond within the adsorbate that was about to part. Its distances from the slab were held too, as a first relaxation slid away from that point or was otherwise unsound. ", "reaction_energy_eV": {"rev-vdW-DF2": -0.3, "r²SCAN+rVV10": -0.3, "optB88-vdW": -0.22, "RPBE": 0.25, "range": "0.55 eV, 206% of their mean size (0.08 eV without RPBE)", "signs": "differ, but only by RPBE's"}, "in_rev-vdW-DF2": {"apart": {"Zr(CH3)2Cp2*": "C to 1 Si and 1 Zr; H to 1 Zr", "Zr(CH3)2(Cp)*": "Zr to 2 Si and 2 Zr; C to 1 Si and 1 Zr", "(Cp)*": "C to 1 Si; C to 1 Zr"}, "at_the_top": {"bonds_to_the_slab_Å": {"Zr1–Si(s)": [2.94], "H3–Zr(s)": [2.23], "C6–Si(s)": [1.98], "C6–Zr(s)": [2.68], "H8–Zr(s)": [2.21], "C16–Si(s)": [2.02], "H19–Zr(s)": [2.36]}, "own_bonds_Å": {"Zr1–C2": 2.29, "Zr1–C6": 2.44, "Zr1–H7": 2.33, "Zr1–H9": 2.29, "C10–C12": 1.42, "C12–C14": 1.38, "C14–C16": 1.48, "Zr1–C18": 2.38, "C10–C18": 1.41, "C16–C18": 1.51, "Zr1–H19": 2.24, "C18–H19": 1.14, "Zr1–C20": 2.54, "Zr1–C22": 2.52, "C20–C22": 1.43, "Zr1–C24": 2.52, "C22–C24": 1.42, "Zr1–C26": 2.5, "C24–C26": 1.42, "Zr1–C28": 2.53, "C20–C28": 1.41, "C26–C28": 1.42}, "bader_charge_e": -0.71, "bader_charges_e": {"Zr1": 1.87, "C2": -0.46, "C6": -0.85, "C10": -0.05, "C12": -0.03, "C14": -0.06, "C16": -0.49, "C18": -0.29, "C20": -0.15, "C22": -0.15, "C24": -0.12, "C26": -0.17, "C28": -0.12}, "work_function_eV": {"clean": 4.93, "with_it": 3.65}, "d_band_centre_of_the_bonded_atoms_when_clean_eV": 1.29, "largest_move_of_a_slab_atom_Å": 0.21, "wavenumbers_cm-1": "10 44 48 58 75 92 101 106 134 140 162 185 216 229 231 255 264 288 296 328 371 448 450 474 556 567 596 600 625 661 720 741 758 782 785 797 802 812 827 831 834 865 895 899 913 926 984 1003 1008 1012 1042 1054 1056 1085 1124 1170 1187 1217 1247 1250 1275 1327 1329 1359 1363 1365 1369 1412 1425 1432 1459 2433 2460 2739 2774 2827 2890 2924 2951 3103 3113 3115 3127 3129 3133 3146 3162"}}, "notes": ["Zr(CH3)2Cp2* is taken as it lands from the gas, with no full bond from its Zr to the slab. A form with one may be much lower, and may be the one in which it lands on another face.", "Whatever has over nine atoms other than H is in a wider cell than the rest. Each energy is taken against its own cell's clean slab."], "run_times": ["a search for a fragment's poses with the learned potential PET-MAD (119 atoms): 1,469 s on 16 vCPUs (Intel Xeon).", "a search for a step's saddles with the learned potential PET-MAD (119 atoms): 5,110 s on 16 vCPUs (AMD EPYC).", "rev-vdW-DF2 search for a saddle and its ends in our DFT code, with the learned potential PET-MAD choosing the steps (119 atoms): 3,782 s on 16 vCPUs (Intel Xeon).", "rev-vdW-DF2 relaxation of a slab in our DFT code (90 atoms): 52 s on 16 vCPUs (AMD EPYC).", "rev-vdW-DF2 single point on a slab in our DFT code, with a search for lower electronic states, 3 runs (90 to 119 atoms): 37 to 1,033 s each on 16 vCPUs (AMD EPYC, Intel Xeon).", "r²SCAN+rVV10 single point on a slab in our DFT code, with a search for lower electronic states, 2 runs (90 to 119 atoms): 168 to 193 s each on 16 vCPUs (AMD EPYC, Intel Xeon).", "optB88-vdW single point on a slab in our DFT code, with a search for lower electronic states, 2 runs (90 to 119 atoms): 37 to 86 s each on 16 vCPUs (AMD EPYC, Intel Xeon).", "RPBE single point on a slab in our DFT code, with a search for lower electronic states, 2 runs (90 to 119 atoms): 22 to 56 s each on 16 vCPUs (AMD EPYC, Intel Xeon).", "searches for saddles and their ends with a learned potential, and not DFT (119 atoms): 21 s on one shared H100.", "rev-vdW-DF2 relaxation of a held top in our DFT code, with the learned potential PET-MAD choosing the steps (119 atoms): 215 s on 16 vCPUs (Intel Xeon).", "rev-vdW-DF2 force constants of an adsorbate by finite differences in our DFT code, 5 runs (119 atoms): 600 to 1,565 s each on 16 vCPUs (AMD EPYC, Intel Xeon)."]}